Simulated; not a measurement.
{"material": "amorphous SiO₂/largely crystalline HfO₂ with an oxide layer of 50% Li and 50% Ta", "family": "dipole layers between amorphous silica and largely crystalline hafnia", "design": {"dopant": "Li", "codopant": "Ta", "share": 50}, "added_cations_1e14_per_cm2": {"Li": 3.63, "Ta": 3.63}, "method": "Learned potentials made this structure. NEP89 quenched the two films, and PET-MAD relaxed them, and then, with every mass set to 25 u, melted the middle of the stack at 5000 K, held it at 3200 K for 4.5 ps, cooled it to 1400 K in 9 ps and then to 100 K, and relaxed it. r²SCAN at 500 eV (PAW, Γ point, dipole correction) then relaxed it for up to 12 steps, towards 0.12 eV/Å. Atoms tagged 0 stayed where the potentials put them, and those tagged 2 moved as one body. The undoped stacks' and crystalline oxides' values were calculated beforehand in the DFT code, with the same PAW files. A threshold shift is the vacuum step of a blank, which is the same stack with a layer of HfO₂, less this stack's.", "check_against_measurements": "This method missed its check: for six elements, differences between mean shifts were 0.32 V off, where 0.25 was allowed and predicting no change gives 0.44. That supports a large change's direction, and not its size. The other quantities are unchecked. No measured shift was compared for Li.", "limits": "There is no silicon channel, gate metal or fixed charge, and the layer was put at the interface by hand. The potentials have no explicit long-range electrostatics. PET-MAD's energies favour large dipoles more than r²SCAN's do, so it probably exaggerates differences between layers. The slab's free faces can set its gap. The melt's height is fixed by an assumed volume for each oxide, which the added thickness mostly repeats.", "note": "This is one small glass. Its step scatters from glass to glass by 0.6 to 1.2 V, depending on the layer, so only the mean of many is a prediction. A state's shares are as the DFT code divides it among the atoms, and another division would give other shares.", "zero_of_the_shifts": "The blank only adds HfO₂ to HfO₂, which should shift nothing, yet its vacuum step lies 0.26 ± 0.05 V from that of the stack with no layer, for an unknown cause. So the zero of these shifts is unsure by about that much, and those from the blank were mostly more negative than the measured ones.", "threshold_shift_of_all_cells_V": {"mean": -0.584, "standard_error": 0.069, "cells": 128, "mean_from_the_stack_with_no_layer": -0.319}, "r2SCAN": {"vacuum_step_hafnia_less_silica_eV": -2.294, "slab_gap_eV": 2.45, "highest_filled_state_shares": {"Si": 0.05, "O": 0.92, "Hf": 0.0, "Ta": 0.0, "Li": 0.03}, "lowest_empty_state_shares": {"Si": 0.01, "O": 0.37, "Hf": 0.06, "Ta": 0.55, "Li": 0.01}, "threshold_shift_V": 0.377, "largest_force_left_eV_per_angstrom": 0.33, "dopants": {"Li": {"effective_coordination_number": 3.45, "oxygen_bond_angstrom": 1.982, "share_of_its_oxygens_on_Si": 0.43, "share_of_its_oxygens_on_Hf": 0.5}, "Ta": {"effective_coordination_number": 4.87, "oxygen_bond_angstrom": 1.939, "share_of_its_oxygens_on_Si": 0.41, "share_of_its_oxygens_on_Hf": 0.47}}, "Si_O_Si_bridges": 42, "oxygens_on_one_Si": 12, "O_O_bonds": 0}, "structure_from_the_learned_potentials": {"cell_angstrom": [10.5, 10.5, 28.0], "elements": "Si Si O O Si O Si O O O O O Si O O O Si O O O O Si O O Si O O O O O Si O O O O O O Si O O Si O O O Si O O O O O O Si O Si O O O Si O Si Si O Si Si Si Si Si O Si O Si O O O O Hf O Hf O O Hf O O Hf Hf Hf O Hf Hf O Hf O O O O O O O O Hf Hf O O O Hf Hf O Hf O O O O O Hf O O Hf Hf O O O Hf O O O O O Hf O O O Hf Hf O O O O Hf Hf Hf O O O O O O O O O Ta O O O Li Ta O Li O O Li Ta O Li Ta", "tags": "11101100101010010100111100111001100011101110011100100000011110100000011022212222111112112111122221212221221222112112221111211121112221221121212111111111111111111111", "positions_angstrom": [[8.916, 5.157, 12.468], [10.495, 3.592, 11.696], [9.289, 7.705, 9.903], [8.092, 8.083, 7.586], [0.091, 2.334, 8.783], [7.978, 8.788, 12.013], [3.524, 4.917, 7.611], [3.116, 3.634, 6.667], [1.542, 9.283, 9.691], [4.098, 6.416, 5.119], [4.194, 3.2, 11.19], [0.769, 2.7, 5.69], [1.277, 8.22, 13.852], [2.774, 8.664, 6.089], [2.64, 6.227, 7.252], [7.724, 1.825, 9.514], [5.498, 5.743, 5.752], [0.028, 3.169, 10.156], [1.29, 6.825, 5.164], [4.812, 10.078, 5.683], [3.868, 8.571, 10.624], [4.276, 4.669, 10.473], [7.879, 5.579, 11.322], [3.35, 0.664, 10.485], [6.309, 0.128, 5.878], [5.06, 5.32, 7.258], [5.229, 7.525, 12.714], [3.759, 5.921, 11.367], [3.339, 4.585, 9.162], [6.863, 2.955, 7.321], [2.055, 2.389, 6.646], [5.198, 1.944, 9.139], [2.535, 7.749, 12.884], [10.346, 6.828, 7.505], [1.585, 2.335, 8.205], [8.13, 5.674, 8.599], [0.185, 8.992, 12.897], [6.054, 0.864, 13.163], [5.678, 0.987, 11.6], [6.619, 6.899, 5.696], [8.728, 0.628, 9.936], [10.04, 0.835, 9.017], [6.712, 7.409, 10.022], [3.594, 10.123, 8.118], [2.75, 7.057, 5.858], [1.099, 2.8, 12.544], [5.807, 4.902, 9.952], [7.837, 9.822, 9.638], [6.418, 1.572, 5.118], [9.166, 7.465, 5.264], [9.285, 0.53, 11.454], [3.431, 10.082, 6.512], [10.021, 4.987, 5.753], [7.791, 7.989, 5.978], [2.642, 0.963, 6.148], [6.151, 4.342, 5.144], [6.517, 0.387, 7.463], [3.806, 7.498, 11.842], [8.565, 5.698, 13.919], [3.025, 9.743, 9.677], [4.571, 1.698, 10.612], [9.66, 3.036, 7.674], [7.112, 5.817, 9.924], [9.029, 7.041, 8.425], [10.364, 6.546, 5.894], [6.956, 3.012, 5.688], [6.589, 1.735, 8.348], [8.534, 3.008, 5.291], [9.867, 3.431, 6.099], [2.637, 3.822, 14.509], [7.877, 8.449, 10.463], [7.341, 9.453, 5.425], [5.989, 7.388, 22.876], [8.381, 9.137, 20.868], [3.181, 0.387, 22.823], [5.504, 3.876, 17.679], [5.66, 2.138, 21.064], [9.798, 0.384, 21.354], [5.988, 0.388, 22.876], [3.132, 9.139, 20.866], [9.006, 7.155, 15.461], [9.463, 0.359, 19.148], [4.476, 5.717, 17.579], [2.738, 2.009, 18.805], [0.126, 3.753, 17.236], [7.132, 9.137, 22.453], [7.071, 4.23, 18.724], [8.229, 2.012, 18.718], [4.547, 7.388, 21.349], [1.268, 2.027, 16.45], [2.929, 9.021, 18.861], [1.608, 5.255, 16.93], [3.868, 9.586, 17.084], [5.66, 5.637, 21.064], [3.131, 2.139, 20.866], [0.739, 0.384, 22.879], [3.131, 5.641, 20.867], [0.002, 3.792, 15.072], [8.429, 3.889, 22.828], [8.456, 5.712, 18.783], [1.884, 5.635, 22.454], [5.988, 3.889, 22.877], [0.409, 9.136, 21.066], [1.717, 9.202, 15.086], [7.134, 5.637, 22.454], [1.884, 2.135, 22.454], [6.472, 2.084, 17.416], [7.133, 2.137, 22.454], [0.739, 3.886, 22.882], [3.18, 3.888, 22.822], [6.616, 9.29, 17.116], [4.537, 7.837, 19.096], [8.381, 2.139, 20.869], [5.527, 7.517, 17.248], [9.36, 8.467, 16.961], [3.181, 7.388, 22.825], [9.796, 7.385, 21.354], [4.548, 3.889, 21.35], [4.235, 0.469, 19.277], [9.369, 5.595, 16.958], [9.585, 3.898, 19.176], [2.69, 5.488, 18.525], [0.409, 5.636, 21.067], [3.889, 1.878, 16.912], [2.724, 1.235, 14.528], [1.905, 7.365, 18.63], [0.408, 2.136, 21.069], [5.563, 0.349, 17.739], [4.151, 3.638, 19.13], [1.62, 3.616, 18.782], [0.74, 7.385, 22.879], [1.885, 9.134, 22.453], [9.797, 3.885, 21.355], [9.562, 7.413, 19.3], [8.43, 7.388, 22.828], [8.43, 0.386, 22.826], [7.016, 0.274, 19.076], [8.333, 9.099, 18.604], [4.548, 0.389, 21.351], [2.325, 0.154, 16.197], [5.659, 9.138, 21.063], [1.836, 0.218, 18.26], [8.381, 5.64, 20.869], [5.252, 4.021, 15.704], [9.013, 3.48, 12.474], [4.705, 7.9, 15.377], [6.939, 6.972, 15.663], [0.447, 7.034, 14.612], [10.268, 0.899, 14.163], [4.03, 2.785, 15.055], [7.129, 7.187, 18.47], [5.569, 10.014, 13.944], [7.626, 0.896, 13.483], [0.438, 8.511, 10.79], [9.068, 10.136, 13.143], [5.275, 2.114, 13.845], [1.403, 5.368, 15.016], [9.093, 2.491, 17.045], [8.182, 8.823, 14.418], [8.62, 3.784, 14.739], [0.976, 2.333, 14.403], [10.477, 5.244, 11.884], [0.243, 7.379, 17.794], [6.091, 8.198, 14.244]]}, "structure_after_r2SCAN": {"cell_angstrom": [10.5, 10.5, 28.0], "elements": "Si Si O O Si O Si O O O O O Si O O O Si O O O O Si O O Si O O O O O Si O O O O O O Si O O Si O O O Si O O O O O O Si O Si O O O Si O Si Si O Si Si Si Si Si O Si O Si O O O O Hf O Hf O O Hf O O Hf Hf Hf O Hf Hf O Hf O O O O O O O O Hf Hf O O O Hf Hf O Hf O O O O O Hf O O Hf Hf O O O Hf O O O O O Hf O O O Hf Hf O O O O Hf Hf Hf O O O O O O O O O Ta O O O Li Ta O Li O O Li Ta O Li Ta", "tags": "11101100101010010100111100111001100011101110011100100000011110100000011022212222111112112111122221212221221222112112221111211121112221221121212111111111111111111111", "positions_angstrom": [[9.08, 5.218, 12.324], [10.598, 3.606, 11.543], [9.261, 7.699, 9.924], [8.092, 8.083, 7.586], [0.066, 2.219, 8.708], [7.886, 8.744, 12.074], [3.524, 4.917, 7.611], [3.116, 3.634, 6.667], [1.595, 9.332, 9.758], [4.098, 6.416, 5.119], [4.242, 3.174, 11.206], [0.769, 2.7, 5.69], [1.573, 8.35, 13.7], [2.774, 8.664, 6.089], [2.64, 6.227, 7.252], [7.748, 1.76, 9.491], [5.498, 5.743, 5.752], [-0.099, 2.932, 10.135], [1.29, 6.825, 5.164], [4.812, 10.078, 5.683], [4.002, 8.536, 10.458], [4.327, 4.624, 10.446], [7.884, 5.416, 11.288], [3.457, 0.621, 10.54], [6.309, 0.128, 5.878], [5.06, 5.32, 7.258], [5.449, 7.598, 12.519], [3.901, 5.911, 11.341], [3.346, 4.578, 9.167], [6.863, 2.955, 7.321], [2.055, 2.389, 6.646], [5.201, 1.963, 9.123], [2.796, 7.823, 12.774], [10.346, 6.828, 7.505], [1.585, 2.335, 8.205], [8.13, 5.674, 8.599], [0.448, 9.09, 12.755], [6.381, 0.97, 13.041], [5.849, 1.028, 11.524], [6.619, 6.899, 5.696], [8.732, 0.516, 9.801], [9.985, 0.705, 8.791], [6.699, 7.324, 10.052], [3.594, 10.123, 8.118], [2.75, 7.057, 5.858], [1.364, 2.952, 12.282], [5.843, 4.799, 9.886], [7.751, 9.752, 9.654], [6.418, 1.572, 5.118], [9.166, 7.465, 5.264], [9.428, 0.376, 11.27], [3.431, 10.082, 6.512], [10.021, 4.987, 5.753], [7.791, 7.989, 5.978], [2.642, 0.963, 6.148], [6.151, 4.342, 5.144], [6.517, 0.387, 7.463], [4.016, 7.509, 11.706], [8.92, 6.095, 13.614], [3.087, 9.742, 9.671], [4.649, 1.686, 10.612], [9.66, 3.036, 7.674], [7.121, 5.746, 9.906], [9.029, 7.041, 8.425], [10.364, 6.546, 5.894], [6.956, 3.012, 5.688], [6.589, 1.735, 8.348], [8.534, 3.008, 5.291], [9.867, 3.431, 6.099], [2.966, 3.982, 14.182], [7.823, 8.397, 10.508], [7.341, 9.453, 5.425], [6.337, 7.546, 22.59], [8.73, 9.294, 20.583], [3.53, 0.545, 22.537], [5.861, 4.015, 17.405], [6.008, 2.295, 20.779], [10.147, 0.542, 21.068], [6.337, 0.546, 22.59], [3.48, 9.296, 20.58], [9.376, 7.26, 15.269], [9.821, 0.525, 18.86], [4.87, 5.872, 17.355], [3.087, 2.196, 18.528], [0.5, 3.925, 16.967], [7.481, 9.294, 22.167], [7.441, 4.352, 18.433], [8.6, 2.185, 18.407], [4.895, 7.545, 21.063], [1.678, 2.235, 16.225], [3.306, 9.185, 18.57], [2.056, 5.354, 16.633], [4.233, 9.8, 16.781], [6.008, 5.794, 20.778], [3.479, 2.296, 20.581], [1.088, 0.542, 22.593], [3.479, 5.798, 20.581], [0.378, 3.942, 14.823], [8.778, 4.046, 22.542], [8.804, 5.866, 18.517], [2.233, 5.792, 22.168], [6.337, 4.046, 22.592], [0.758, 9.294, 20.78], [2.004, 9.387, 14.88], [7.482, 5.794, 22.168], [2.233, 2.293, 22.168], [6.866, 2.238, 17.088], [7.482, 2.294, 22.168], [1.087, 4.043, 22.596], [3.528, 4.045, 22.536], [6.986, 9.435, 16.909], [4.906, 8.022, 18.806], [8.729, 2.296, 20.584], [5.89, 7.66, 16.932], [9.742, 8.661, 16.734], [3.529, 7.546, 22.539], [10.145, 7.543, 21.068], [4.896, 4.046, 21.064], [4.596, 0.637, 18.991], [9.798, 5.779, 16.736], [9.937, 4.018, 18.877], [3.078, 5.645, 18.254], [0.757, 5.793, 20.781], [4.282, 2.151, 16.678], [3.106, 1.417, 14.306], [2.285, 7.524, 18.328], [0.757, 2.293, 20.783], [5.944, 0.521, 17.463], [4.52, 3.803, 18.876], [1.975, 3.807, 18.558], [1.089, 7.543, 22.593], [2.234, 9.292, 22.167], [10.145, 4.043, 21.069], [9.914, 7.561, 19.032], [8.778, 7.545, 22.543], [8.779, 0.544, 22.541], [7.367, 0.476, 18.816], [8.685, 9.263, 18.325], [4.897, 0.546, 21.065], [2.666, 0.331, 15.952], [6.008, 9.296, 20.777], [2.199, 0.386, 18.008], [8.729, 5.797, 20.583], [5.562, 4.273, 15.441], [9.257, 3.559, 12.55], [5.094, 8.023, 15.097], [7.309, 7.114, 15.406], [0.813, 7.161, 14.496], [10.561, 1.113, 13.983], [4.389, 3.002, 14.82], [7.492, 7.296, 18.169], [5.962, 10.122, 13.841], [7.963, 1.098, 13.342], [0.451, 8.479, 10.717], [9.407, 10.28, 13.07], [5.686, 2.25, 13.744], [1.851, 5.548, 14.749], [9.487, 2.594, 16.702], [8.598, 9.041, 14.324], [9.019, 2.659, 14.529], [1.394, 2.556, 14.14], [10.544, 5.251, 11.52], [0.596, 7.581, 17.562], [6.5, 8.285, 13.919]]}, "run_times": ["melt and quench of 2 cells with the learned potential PET-MAD, 64 runs (164 atoms): 1,994 to 6,087 s each on 4 vCPUs (AMD EPYC, Intel Xeon).", "r²SCAN relaxation, 128 runs (164 atoms): 133 to 857 s each on 16 vCPUs (AMD EPYC, Intel Xeon).", "HSE06 single point, 4 runs (164 atoms): 592 to 781 s each on 16 vCPUs (AMD EPYC, Intel Xeon)."]}